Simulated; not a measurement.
{"formula": "Ca3Ni7Cu2", "space_group": "R-3m", "property": "magnetic moments under pressure", "method": {"name": "r²SCAN, from cells of slightly less and more volume with the shape and atoms relaxed, at 0 K", "program": "dft", "known_error": "In our tests of r²SCAN on three strongly magnetic metals, the net moment's fall with pressure was within 12% of the measured one in two of them, but three times too small in YFe₂, and in 29 crystals whose d ln m/d ln V was 1 or more, another meta-GGA found no magnetic order in half, and typically differed by a factor of two in the rest."}, "caution": "The crystal's structure or ground state is in some doubt; see the notes after the results.", "structure": {"cell": {"a": 4.978, "c": 24.117}, "sites": [["Ca", "3a", 0, 0, 0], ["Ca", "6c", 0, 0, 0.1404], ["Ni", "3b", 0, 0, 0.5], ["Ni", "18h", 0.166, 0.834, 0.4157], ["Cu", "6c", 0, 0, 0.3329]], "relaxed_in": "r²SCAN", "starting_structure": "a calculated one from the Open Quantum Materials Database"}, "values": {"log_moment_slope_with_log_volume": 3.38, "hydrostatic_bulk_modulus_GPa": 112}, "ground_state": {"method": "r²SCAN", "program": "dft", "energy_above_hull_meV_per_atom": 0, "magnetic_order": "ferromagnetic", "kind_of_order_is_decided_in_this_method": false}, "notes_on_the_results": {"notes": ["With 2% less and more volume (steps of 0.02 in ln V), and the shape and atoms relaxed, in the same magnetic order, the pressure changes by +2.34 and −2.14 GPa, which is a bulk modulus of 112 GPa. Each 1% of volume changes a by 0.35% and c by 0.30%.", "The integral of the spin density's size, which is 0.20 μB per atom, changes by −7.00% when squeezed and by +6.51% when stretched, so d ln m/d ln V is 3.38. The net moment changes by −0.106 and +0.096 μB per formula unit.", "The remaining notes are on the crystal's structure and ground state.", "The magnetic order is undecided, since the lowest states are too close to rank with confidence. DFT often gives a metal weak moments that the real one lacks, so this one's may not be real."]}, "run_times": {"this_property": ["r²SCAN relaxation in a fixed cell, 5 runs (12 atoms, 500 k-points, spin-polarised): from 20 s (1 step) to 34 s (4 steps) on 16 vCPUs (AMD EPYC), summing to 2.2 min."]}}